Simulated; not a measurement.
{"formula": "K2IF", "space_group": "P4/nmm", "property": "band gap", "method": {"name": "HSE06, without phonons or spin–orbit coupling, but for the values that name the coupling", "program": "dft"}, "notes": ["The change that spin–orbit coupling makes to the gap is from HSE06 made self-consistent with it."], "values": {"band_gap_eV": 5.43, "gap_type": "indirect, but nearly direct", "valence_top_at": "Z", "conduction_bottom_at": "Γ", "least_direct_gap_eV": 5.44, "least_direct_gap_at": "Γ", "band_gap_with_spin_orbit_eV": 5.1, "least_direct_gap_with_spin_orbit_eV": 5.11}, "structure": {"origin_choice": 2, "cell": {"a": 4.954, "c": 9.805}, "sites": [["K", "2a", 0.75, 0.25, 0], ["K", "2c", 0.25, 0.25, 0.3346], ["I", "2c", 0.25, 0.25, 0.6948], ["F", "2c", 0.25, 0.25, 0.0814]], "relaxed_in": "r²SCAN+rVV10", "starting_structure": "a calculated one from the Alexandria database"}, "ground_state": {"method": "r²SCAN+rVV10", "program": "dft", "energy_above_hull_meV_per_atom": 3, "band_gap_eV": 4.92, "band_gap_with_spin_orbit_eV": 4.62, "magnetic_order": "none"}, "notes_on_the_results": {"on_the_method": {"known_error": "In our tests on ten ionic halides to which it gave 4 to 6 eV, HSE06 was 1.1 to 2.6 eV narrower than the measured band gap."}}, "run_times": {"this_property": ["HSE06 single point (8 atoms, 32 k-points): 11 s on 16 vCPUs (Intel Xeon).", "HSE06 single point with band energies (8 atoms, 18 k-points, bands at 1 k-point): 4 s on 16 vCPUs (AMD EPYC).", "HSE06+SOC single point with band energies (8 atoms, 18 k-points, bands at 1 k-point): 41 s on 16 vCPUs (Intel Xeon).", "Together these used 15 vCPU-minutes."]}}